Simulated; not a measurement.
{"formula": "Rb5SbS4Br2", "space_group": "Amm2", "property": "Mössbauer parameters", "of": {"nucleus": "121Sb"}, "method": {"name": "r²SCAN+rVV10", "program": "dft", "known_error": "In our tests its isomer shifts missed 16 measured ones by 0.5 mm/s on average, and its quadrupole couplings missed 83 measured ones of various elements, three of them Sb's, by 10% in the median."}, "notes": ["The parameters are for atoms at rest. Velocities are for the γ ray of 37.13 keV. The coupling is eQVzz, for the ground level's tabulated quadrupole moment Q of −543 mb (Stone, IAEA, INDC(NDS)-0833, 2021).", "The isomer shift is against InSb, from the density at the nucleus by a straight line that is fitted to the measured shifts of 16 sites. In our tests that line put InSb itself at +0.47 mm/s, and not at zero. How well it ranks similar crystals hasn't been tested.", "Spin–orbit coupling is left out, which can move the gradients at and beside Sb. In our tests it moved some heavy elements' by next to nothing, and Bi's in Bi₂Se₃ by over half.", "The remaining notes are on the crystal's structure and ground state.", "The gap in r²SCAN+rVV10 is typically 20 to 30% too narrow, by our tests."], "values": {"sites": {"Sb": {"isomer_shift_mm_per_s": 2.95, "quadrupole_coupling_mm_per_s": -0.75, "Vzz_1e21_V_per_m2": 1.72, "asymmetry": 0.46, "Vzz_axis": "along a"}}}, "structure": {"cell": {"a": 10.108, "b": 11.038, "c": 7.954}, "sites": [["Rb", "2a", 0, 0, 0], ["Rb", "8f", 0.2664, 0.1915, 0.4679], ["Sb", "2b", 0.5, 0, 0.9461], ["S", "4c", 0.3101, 0, 0.1157], ["S", "4e", 0.5, 0.1686, 0.7676], ["Br", "4d", 0, 0.2288, 0.7224]], "relaxed_in": "r²SCAN+rVV10", "starting_structure": "a calculated one from the Alexandria database"}, "ground_state": {"method": "r²SCAN+rVV10", "program": "dft", "energy_above_hull_meV_per_atom": 55, "magnetic_order": "none"}, "notes_on_the_results": {"notes": ["By Löwdin's projections, Sb's valence shell holds 1.32 s and 2.48 p electrons, of which the p orbital along the axis of Vzz holds 0.82 electrons, and the two across it 0.83 each on average. These counts move charge from anions to cations, so they compare only between sites with like neighbours, and to about 0.03 electron. In our tests an imbalance of under 0.2 electron followed the gradient poorly. In a few test crystals an s electron was worth about −19 mm/s of shift, and a p electron +1."]}, "run_times": {"this_property": ["r²SCAN+rVV10 single point with electric field gradients (12 atoms, 96 k-points): 36 s on 4 vCPUs (Intel Xeon).", "r²SCAN+rVV10 single point (12 atoms, 96 k-points): 78 s on 4 vCPUs (Intel Xeon).", "Together these used 7.6 vCPU-minutes."]}}